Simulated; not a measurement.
{"formula": "SiO2", "space_group": "P3_221", "property": "point defect", "of": {"defect": "Ga on Si's site"}, "method": {"name": "HSE06 supercell at one k-point, with the atoms relaxed from where r²SCAN left them after a search in PBEsol, and corrected for its size, with r²SCAN's changes of energy in a larger supercell of 162 atoms", "program": "VASP 6.6.1, with our DFT code for the band gap and the permittivities, and pydefect 0.10.1 for the correction", "known_error": "Only two deep acceptors' levels were checked, which were 0.06 and 0.13 eV deeper than measured; it binds localised holes less deeply than our study in r²SCAN, by up to 2 eV in the widest gaps; those tests had no larger supercell and no relaxation in the hybrid. This method failed a later check on impurities of many sorts, though it would have passed without the cases in Ge. It missed 11 of 52 measured levels, and we allowed at most a fifth. With each missed one put at a band edge, it was off by 17% of the gap on average, and a guess of mid-gap by 24%. That leaves out 54 more, which it hadn't settled or hadn't been run for. Of the 33 in hosts other than Ge it missed 2, and was off by 9%, against that guess's 24%."}, "notes": ["Charges from +3 to −1 were calculated, in a supercell of 72 atoms whose images lie 9.8 Å apart. There, at one mean-value k-point, away from Γ, VASP relaxed 25 defect structures with PBEsol, and then, with r²SCAN, the best at each charge that the defect held. A relaxation stops, often at its first step in the second functional, once it is predicted to gain under 4 meV more in the first or 8 meV in the second, and that gain is counted. One that runs out of steps may have up to 50 meV left. The size correction (after Kumagai and Oba) uses a static permittivity of 4.4 to 4.6 by axis.", "No charge more negative than −1 was calculated, so any level at which this Ga takes electrons into its own s shell is missing. Only the nearest neighbours are listed, so longer bonds may be left out.", "The remaining notes are on the crystal's structure and ground state.", "The gap in r²SCAN is typically 20 to 30% too narrow, by our tests."], "caution": "Some of these results are doubtful; see the notes after them.", "values": {"host_band_gap_eV": 7.81, "stable_charges": [0, -1], "further_charges_may_be_stable": true, "transition_levels": [{"charges": "0/-1", "above_valence_band_eV": 1.43, "below_conduction_band_eV": 6.38}], "capture_of_a_carrier": {"charge_before": 0, "captures": "electron", "zero_phonon_line_eV": 6.38, "relaxation_energy_eV": 1.55, "mean_phonon_energy_meV": 83, "huang_rhys_factor": 18.8, "classical_barrier_to_nonradiative_capture_eV": 3.77, "emission_peak_if_radiative_eV": 4.83, "emission_width_at_300_K_eV": 0.88}}, "structure": {"cell": {"a": 4.923, "c": 5.418}, "sites": [["Si", "3a", 0.4693, 0, "2/3"], ["O", "6c", 0.1448, 0.7315, 0.5483]], "relaxed_in": "r²SCAN", "starting_structure": "a measured one from the Crystallography Open Database"}, "ground_state": {"method": "r²SCAN", "program": "our DFT code", "energy_above_hull_meV_per_atom": 0, "magnetic_order": "none"}, "notes_on_the_results": {"notes": ["VASP then relaxed the perfect cell and six of the defect's structures in HSE06, on the same lattice. The perfect cell's atoms moved by up to 0.02 Å, which gained 0.05 eV, and the defect's structures were given the same moves beforehand. The valence-band top is the perfect cell's highest level, moved by r²SCAN's step from its k-point to the true top. The gap of 7.81 eV is HSE06's by our DFT code on r²SCAN's structure, plus the 0.03 eV by which relaxing widened it at the cell's k-point.", "With r²SCAN, VASP also relaxed the states that are stable or nearly so in a larger supercell, of 162 atoms whose images lie 13.8 Å apart, and corrected them likewise. That changed their energies by −0.04 eV at 0 and 0.00 eV at −1. HSE06 wasn't run in that cell, and its energies at those charges are given the same changes.", "As the Fermi level rises through the gap, the defect's charge goes from 0 to −1. (0/−1) lies 1.43 eV above the valence-band top and 6.38 eV below the conduction-band bottom. No positive state was found to be stable in the gap (but no starting structure put a second hole into the first one's distortion).", "Counting from the valence-band top, the study from r²SCAN's energies, in HSE06's gap of 7.78 eV on r²SCAN's structure, has (0/−1) at 2.59 eV. That study's energy at a charge of 0 isn't plain r²SCAN's, whose self-interaction tends to spread a carrier. The trapped hole's energy is taken from its orbital, as calculated in the same structure without that carrier.", "At a charge of −1, it has 4 O at 1.80 Å, where Si had 4 O at 1.61 Å. At a charge of 0, with one unpaired electron and 79% of the atoms' spin on one O, it has 4 O at 1.76 to 1.99 Å, where Si had 4 O at 1.61 Å, and lies 0.3 Å off the site.", "At a charge of +1 and +3 the run of a structure that isn't among the stable ones in r²SCAN didn't finish soundly, and is left out.", "The defect's own relaxation in HSE06 gained 0.40 eV at +2, 0.02 eV at 0 and 0.00 eV at −1. With self-interaction taken out, the study in r²SCAN traps a hole 2.59 eV from the valence-band top, at a charge of 0. Methods can differ by half an eV or more on such a carrier, even on one structure.", "At a charge of 0 the defect can capture an electron from the conduction-band bottom, which frees 6.38 eV. The atoms then move, by 2.3 amu^½ Å in mass-weighted distance, and give 1.55 eV to phonons, so the emission peaks at 4.83 eV. Of that relaxation, 0.39 eV is the correction for the cell's size, mostly for the ions' polarisation beyond it. The motion and its forces are only those within the cell. By the forces that set off that motion, the phonons' mean energy is 83 meV, and so the Huang–Rhys factor is 19. That makes the band 0.84 eV wide at half its height in the cold, and 0.88 eV at 300 K. The two states' parabolas cross 3.8 eV up, which is the classical barrier to capture without light. Any error in HSE06's gap passes into these energies. Stiff modes rule the phonons' mean energy, so the Huang–Rhys factor is a lower bound. In our one test, HSE06 put the emission of C in GaN 0.6 eV too low.", "At a charge of +3 at least one starting structure didn't settle, or rearranged the whole cell, and is left out.", "HSE06 often makes so wide a gap too narrow, by a few tenths of an eV or, in the widest, by over 2 eV, so levels may lie further from one edge or both than is given, and one just inside the true gap may be missed.", "The functionals r²SCAN, HSE06 and DD-RSH-CAM agree that this defect can turn negative (an acceptor level), but not on whether it can also turn positive (a donor level): in r²SCAN and HSE06 it is stable at a charge of 0 and −1; in DD-RSH-CAM at +2, +1, 0 and −1. A level counts here however deep it is, and needn't dope the crystal. Further charges may be stable in each. The one level that can be compared is (0/−1): r²SCAN, HSE06 and DD-RSH-CAM put it 33%, 18% and 34% of the way up their gaps, and differ by 16% of the gap. These results aren't independent: each hybrid starts from r²SCAN's structures and spins and tries no other charge, and r²SCAN takes HSE06's band edges."]}, "run_times": {"this_property": ["Our DFT code, r²SCAN single point (9 atoms, 5×5×5 k-mesh): 3 s on 4 vCPUs (AMD EPYC).", "Our DFT code, HSE06 single point with band energies (9 atoms, 4×4×4 k-mesh, bands at 3 k-points): 11 s on 16 vCPUs (AMD EPYC).", "Our DFT code, r²SCAN single point with band energies (9 atoms, 180 k-points, bands at 4 k-points): 4 s on 4 vCPUs (AMD EPYC).", "Our DFT code, r²SCAN DFPT Γ-point phonons, permittivity and Born charges with their ground state (9 atoms, 5×5×5 k-mesh, further k-points of its own for the field's response): 11 s on 16 vCPUs (AMD EPYC).", "pydefect, finite-size charge corrections, 41 runs: 2 to 3 s each on 4 vCPUs, summing to 95 s.", "Its runs, timed or not, include those on the perfect crystal, and the semilocal search for the defect's structures."]}}